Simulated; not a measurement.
{"series": "Dopants on 0.694% of the Si sites of Si₃Ge (2.5×10²⁰ cm⁻³)", "what_changes": "the dopant", "about": "These values are gathered from the members' own records, and the series may have further members that aren't given here. A pair of members is compared in the methods that have both. The methods disagree on it if two put it in opposite orders, each by more than any stated margin, and it's otherwise too close to tell if one is within that margin. Signs are counted likewise. A percentage is null where the mean size is within the margin. Agreement between methods doesn't show that they're right.", "quantities": [{"quantity": "free electrons for each dopant, with holes negative", "methods_and_checks": ["Plane-wave PAW calculations in VASP 6.6.1 (our patched build) of ordered supercells with the undoped lattice, on r²SCAN's structures (with rVV10 in a layered host), with no spin–orbit coupling. Our own script unfolds their bands onto the host's."], "members": [{"member": "B", "note": "It takes the site Si 1c, beside 4 Si. Another site or form lies close, and the other methods might prefer it.", "r²SCAN": -1.0, "TASK": -1.0, "LAK": -1.0}, {"member": "C", "note": "It takes the site Si 1c, beside 4 Si. Another site or form lies close, and the other methods might prefer it.", "r²SCAN": 0.0, "TASK": 0.0, "LAK": 0.0}, {"member": "N", "note": "It takes the site Si 1c, beside 4 Si. It lowers its site's symmetry to the point group m. In r²SCAN, TASK and LAK it has a moment. In TASK and LAK other states lie between the host's edges, so the cell's own gap is narrower.", "r²SCAN": 0.0, "TASK": 0.0, "LAK": 0.0}, {"member": "Al", "note": "It takes the site Si 2g, beside 2 Si and 2 Ge. Another site or form lies close, and the other methods might prefer it.", "r²SCAN": -1.0, "TASK": -1.0, "LAK": -1.0}, {"member": "P", "note": "It takes the site Si 1c, beside 4 Si. Another site or form lies close, and the other methods might prefer it.", "r²SCAN": 1.0, "TASK": 1.0, "LAK": 1.0}, {"member": "Ga", "note": "It takes the site Si 2g, beside 2 Si and 2 Ge. Another site or form lies close, and the other methods might prefer it.", "r²SCAN": -1.0, "TASK": -1.0, "LAK": -1.0}, {"member": "As", "note": "It takes the site Si 2g, beside 2 Si and 2 Ge. Another site or form lies close, and the other methods might prefer it.", "r²SCAN": 1.0, "TASK": 1.0, "LAK": 1.0}, {"member": "In", "note": "It takes the site Si 2g, beside 2 Si and 2 Ge. Another site or form lies close, and the other methods might prefer it. In r²SCAN, TASK and LAK its effect on the Fermi level is uncertain.", "r²SCAN": -1.0, "TASK": -1.0, "LAK": -1.0}, {"member": "Sn", "note": "It takes the site Si 2g, beside 2 Si and 2 Ge. Another site or form lies close, and the other methods might prefer it.", "r²SCAN": 0.0, "TASK": 0.0, "LAK": 0.0}, {"member": "Sb", "note": "It takes the site Si 2g, beside 2 Si and 2 Ge. Another site or form lies close, and the other methods might prefer it.", "r²SCAN": 1.0, "TASK": 1.0, "LAK": 1.0}, {"member": "Te", "note": "It takes the site Si 2g, beside 2 Si and 2 Ge. Another site or form lies close, and the other methods might prefer it. In r²SCAN, TASK and LAK its carriers are neither clearly free nor clearly bound."}, {"member": "Bi", "note": "It takes the site Si 2g, beside 2 Si and 2 Ge. Another site or form lies close, and the other methods might prefer it.", "r²SCAN": 1.0, "TASK": 1.0, "LAK": 1.0}], "agreement": {"margin": 0.15, "all methods": {"on_each_member's_sign": {"agree": 8, "disagree": 0, "too_close_to_tell": 3}, "on_each_pair's_order": {"agree": 40, "disagree": 0, "too_close_to_tell": 15}}, "TASK against r²SCAN": {"on_each_member's_sign": {"agree": 8, "disagree": 0, "too_close_to_tell": 3}, "on_each_pair's_order": {"agree": 40, "disagree": 0, "too_close_to_tell": 15}, "mean_difference": 0.0, "mean_absolute_difference_as_percent_of_the_mean_size": 0.0, "mean_absolute_difference_in_changes_between_members_as_percent_of_their_mean_size": 0.0}, "LAK against r²SCAN": {"on_each_member's_sign": {"agree": 8, "disagree": 0, "too_close_to_tell": 3}, "on_each_pair's_order": {"agree": 40, "disagree": 0, "too_close_to_tell": 15}, "mean_difference": 0.0, "mean_absolute_difference_as_percent_of_the_mean_size": 0.0, "mean_absolute_difference_in_changes_between_members_as_percent_of_their_mean_size": 0.0}}}, {"quantity": "the gap between the cell's own filled and empty bands, at the undoped lattice, in eV", "methods_and_checks": ["Plane-wave PAW calculations in VASP 6.6.1 (our patched build) of ordered supercells with the undoped lattice, on r²SCAN's structures (with rVV10 in a layered host), with no spin–orbit coupling. Our own script unfolds their bands onto the host's. It's over the k-points that were run, and counts the dopant's own bands. It's negative where they overlap, and isn't given where the carriers are clearly free or a band is partly filled."], "members": [{"member": "B", "note": "It takes the site Si 1c, beside 4 Si. Another site or form lies close, and the other methods might prefer it."}, {"member": "C", "note": "It takes the site Si 1c, beside 4 Si. Another site or form lies close, and the other methods might prefer it.", "r²SCAN": 0.544, "TASK": 0.746, "LAK": 0.92}, {"member": "N", "note": "It takes the site Si 1c, beside 4 Si. It lowers its site's symmetry to the point group m. In r²SCAN, TASK and LAK it has a moment. In TASK and LAK other states lie between the host's edges, so the cell's own gap is narrower.", "r²SCAN": 0.525, "TASK": 0.719, "LAK": 0.885}, {"member": "Al", "note": "It takes the site Si 2g, beside 2 Si and 2 Ge. Another site or form lies close, and the other methods might prefer it."}, {"member": "P", "note": "It takes the site Si 1c, beside 4 Si. Another site or form lies close, and the other methods might prefer it."}, {"member": "Ga", "note": "It takes the site Si 2g, beside 2 Si and 2 Ge. Another site or form lies close, and the other methods might prefer it."}, {"member": "As", "note": "It takes the site Si 2g, beside 2 Si and 2 Ge. Another site or form lies close, and the other methods might prefer it."}, {"member": "In", "note": "It takes the site Si 2g, beside 2 Si and 2 Ge. Another site or form lies close, and the other methods might prefer it. In r²SCAN, TASK and LAK its effect on the Fermi level is uncertain."}, {"member": "Sn", "note": "It takes the site Si 2g, beside 2 Si and 2 Ge. Another site or form lies close, and the other methods might prefer it.", "r²SCAN": 0.539, "TASK": 0.742, "LAK": 0.91}, {"member": "Sb", "note": "It takes the site Si 2g, beside 2 Si and 2 Ge. Another site or form lies close, and the other methods might prefer it."}, {"member": "Te", "note": "It takes the site Si 2g, beside 2 Si and 2 Ge. Another site or form lies close, and the other methods might prefer it. In r²SCAN, TASK and LAK its carriers are neither clearly free nor clearly bound."}, {"member": "Bi", "note": "It takes the site Si 2g, beside 2 Si and 2 Ge. Another site or form lies close, and the other methods might prefer it."}], "agreement": {"margin": 0.01, "all methods": {"on_each_member's_sign": {"agree": 3, "disagree": 0}, "on_each_pair's_order": {"agree": 2, "disagree": 0, "too_close_to_tell": 1}}, "TASK against r²SCAN": {"on_each_member's_sign": {"agree": 3, "disagree": 0}, "on_each_pair's_order": {"agree": 2, "disagree": 0, "too_close_to_tell": 1}, "mean_difference": 0.2, "mean_absolute_difference_as_percent_of_the_mean_size": 37.3, "mean_absolute_difference_in_changes_between_members_as_percent_of_their_mean_size": 47.4}, "LAK against r²SCAN": {"on_each_member's_sign": {"agree": 3, "disagree": 0}, "on_each_pair's_order": {"agree": 2, "disagree": 0, "too_close_to_tell": 1}, "mean_difference": 0.369, "mean_absolute_difference_as_percent_of_the_mean_size": 68.8, "mean_absolute_difference_in_changes_between_members_as_percent_of_their_mean_size": 84.2}}}, {"quantity": "the change in the gap between the host's band edges, at the undoped lattice, in eV", "methods_and_checks": ["Plane-wave PAW calculations in VASP 6.6.1 (our patched build) of ordered supercells with the undoped lattice, on r²SCAN's structures (with rVV10 in a layered host), with no spin–orbit coupling. Our own script unfolds their bands onto the host's. None of these functionals has the carriers' dynamical screening, which narrows a real doped crystal's gap, and only the hybrid has part of their exchange. The gap's narrowing by carriers missed our check: for Si in β-Ga₂O₃ and Zn in GaAs, HSE06 gave only about 12% of that inferred from measurements, and the meta-GGAs about 5%. For 11 isovalent dopants in tetrahedral hosts and In₂O₃, HSE06's change of gap, with the lattice free, always had the measured sign, and a median error of 0.02 eV, or 18% (15 to 34% in the meta-GGAs). It missed our check on the differences between one host's dopants. The array's shape matters. For 147 dopants in two shapes of cell, scaled to one concentration, r²SCAN's change of gap differed by a median of 0.012 eV (28% of it), and for one in ten by over 0.04 eV, or more than its own size. The edges are the host's own, at Γ and at M, and each is the mean of any states that the dopant splits, at one k-point of the cell. Its own states, a split-off one or another valley may lie further into the gap."], "members": [{"member": "B", "note": "It takes the site Si 1c, beside 4 Si. Another site or form lies close, and the other methods might prefer it.", "r²SCAN": -0.022, "TASK": -0.025, "LAK": -0.024}, {"member": "C", "note": "It takes the site Si 1c, beside 4 Si. Another site or form lies close, and the other methods might prefer it.", "r²SCAN": -0.009, "TASK": -0.01, "LAK": -0.009}, {"member": "N", "note": "It takes the site Si 1c, beside 4 Si. It lowers its site's symmetry to the point group m. In r²SCAN, TASK and LAK it has a moment. In TASK and LAK other states lie between the host's edges, so the cell's own gap is narrower.", "r²SCAN": 0.016, "TASK": 0.017, "LAK": 0.011}, {"member": "Al", "note": "It takes the site Si 2g, beside 2 Si and 2 Ge. Another site or form lies close, and the other methods might prefer it.", "r²SCAN": -0.037, "TASK": -0.039, "LAK": -0.044}, {"member": "P", "note": "It takes the site Si 1c, beside 4 Si. Another site or form lies close, and the other methods might prefer it.", "r²SCAN": -0.002, "TASK": -0.011, "LAK": -0.002}, {"member": "Ga", "note": "It takes the site Si 2g, beside 2 Si and 2 Ge. Another site or form lies close, and the other methods might prefer it.", "r²SCAN": -0.041, "TASK": -0.044, "LAK": -0.049}, {"member": "As", "note": "It takes the site Si 2g, beside 2 Si and 2 Ge. Another site or form lies close, and the other methods might prefer it.", "r²SCAN": -0.007, "TASK": -0.016, "LAK": -0.008}, {"member": "In", "note": "It takes the site Si 2g, beside 2 Si and 2 Ge. Another site or form lies close, and the other methods might prefer it. In r²SCAN, TASK and LAK its effect on the Fermi level is uncertain.", "r²SCAN": -0.079, "TASK": -0.085, "LAK": -0.098}, {"member": "Sn", "note": "It takes the site Si 2g, beside 2 Si and 2 Ge. Another site or form lies close, and the other methods might prefer it.", "r²SCAN": -0.012, "TASK": -0.012, "LAK": -0.015}, {"member": "Sb", "note": "It takes the site Si 2g, beside 2 Si and 2 Ge. Another site or form lies close, and the other methods might prefer it.", "r²SCAN": -0.013, "TASK": -0.024, "LAK": -0.015}, {"member": "Te", "note": "It takes the site Si 2g, beside 2 Si and 2 Ge. Another site or form lies close, and the other methods might prefer it. In r²SCAN, TASK and LAK its carriers are neither clearly free nor clearly bound.", "r²SCAN": -0.019, "TASK": -0.03, "LAK": -0.025}, {"member": "Bi", "note": "It takes the site Si 2g, beside 2 Si and 2 Ge. Another site or form lies close, and the other methods might prefer it.", "r²SCAN": -0.009, "TASK": -0.018, "LAK": -0.011}], "agreement": {"margin": 0.01, "all methods": {"on_each_member's_sign": {"agree": 8, "disagree": 0, "too_close_to_tell": 4}, "on_each_pair's_order": {"agree": 41, "disagree": 0, "too_close_to_tell": 25}}, "TASK against r²SCAN": {"on_each_member's_sign": {"agree": 8, "disagree": 0, "too_close_to_tell": 4}, "on_each_pair's_order": {"agree": 41, "disagree": 0, "too_close_to_tell": 25}, "mean_difference": -0.00525, "mean_absolute_difference_as_percent_of_the_mean_size": 24.4, "mean_absolute_difference_in_changes_between_members_as_percent_of_their_mean_size": 20.2}, "LAK against r²SCAN": {"on_each_member's_sign": {"agree": 8, "disagree": 0, "too_close_to_tell": 4}, "on_each_pair's_order": {"agree": 44, "disagree": 0, "too_close_to_tell": 22}, "mean_difference": -0.00458, "mean_absolute_difference_as_percent_of_the_mean_size": 20.7, "mean_absolute_difference_in_changes_between_members_as_percent_of_their_mean_size": 20.7}}}, {"quantity": "the change in the gap once the lattice is free, in eV", "methods_and_checks": ["Plane-wave PAW calculations in VASP 6.6.1 (our patched build) of ordered supercells with the undoped lattice, on r²SCAN's structures (with rVV10 in a layered host), with no spin–orbit coupling. Our own script unfolds their bands onto the host's. None of these functionals has the carriers' dynamical screening, which narrows a real doped crystal's gap, and only the hybrid has part of their exchange. The gap's narrowing by carriers missed our check: for Si in β-Ga₂O₃ and Zn in GaAs, HSE06 gave only about 12% of that inferred from measurements, and the meta-GGAs about 5%. For 11 isovalent dopants in tetrahedral hosts and In₂O₃, HSE06's change of gap, with the lattice free, always had the measured sign, and a median error of 0.02 eV, or 18% (15 to 34% in the meta-GGAs). It missed our check on the differences between one host's dopants. The array's shape matters. For 147 dopants in two shapes of cell, scaled to one concentration, r²SCAN's change of gap differed by a median of 0.012 eV (28% of it), and for one in ten by over 0.04 eV, or more than its own size. The edges are the host's own, at Γ and at M, and each is the mean of any states that the dopant splits, at one k-point of the cell. Its own states, a split-off one or another valley may lie further into the gap. To that is added the undoped host's change of gap, in r²SCAN, under the strain that would free the doped cell."], "members": [{"member": "B", "note": "It takes the site Si 1c, beside 4 Si. Another site or form lies close, and the other methods might prefer it.", "r²SCAN": -0.034, "TASK": -0.037, "LAK": -0.036}, {"member": "C", "note": "It takes the site Si 1c, beside 4 Si. Another site or form lies close, and the other methods might prefer it.", "r²SCAN": -0.021, "TASK": -0.022, "LAK": -0.022}, {"member": "N", "note": "It takes the site Si 1c, beside 4 Si. It lowers its site's symmetry to the point group m. In r²SCAN, TASK and LAK it has a moment. In TASK and LAK other states lie between the host's edges, so the cell's own gap is narrower.", "r²SCAN": 0.008, "TASK": 0.009, "LAK": 0.003}, {"member": "Al", "note": "It takes the site Si 2g, beside 2 Si and 2 Ge. Another site or form lies close, and the other methods might prefer it.", "r²SCAN": -0.037, "TASK": -0.04, "LAK": -0.044}, {"member": "Ga", "note": "It takes the site Si 2g, beside 2 Si and 2 Ge. Another site or form lies close, and the other methods might prefer it.", "r²SCAN": -0.042, "TASK": -0.045, "LAK": -0.051}, {"member": "In", "note": "It takes the site Si 2g, beside 2 Si and 2 Ge. Another site or form lies close, and the other methods might prefer it. In r²SCAN, TASK and LAK its effect on the Fermi level is uncertain.", "r²SCAN": -0.079, "TASK": -0.084, "LAK": -0.098}, {"member": "Sn", "note": "It takes the site Si 2g, beside 2 Si and 2 Ge. Another site or form lies close, and the other methods might prefer it.", "r²SCAN": -0.006, "TASK": -0.006, "LAK": -0.009}], "agreement": {"margin": 0.01, "all methods": {"on_each_member's_sign": {"agree": 5, "disagree": 0, "too_close_to_tell": 2}, "on_each_pair's_order": {"agree": 18, "disagree": 0, "too_close_to_tell": 3}}, "TASK against r²SCAN": {"on_each_member's_sign": {"agree": 5, "disagree": 0, "too_close_to_tell": 2}, "on_each_pair's_order": {"agree": 18, "disagree": 0, "too_close_to_tell": 3}, "mean_difference": -0.002, "mean_absolute_difference_as_percent_of_the_mean_size": 7.0, "mean_absolute_difference_in_changes_between_members_as_percent_of_their_mean_size": 7.4}, "LAK against r²SCAN": {"on_each_member's_sign": {"agree": 5, "disagree": 0, "too_close_to_tell": 2}, "on_each_pair's_order": {"agree": 18, "disagree": 0, "too_close_to_tell": 3}, "mean_difference": -0.00657, "mean_absolute_difference_as_percent_of_the_mean_size": 20.3, "mean_absolute_difference_in_changes_between_members_as_percent_of_their_mean_size": 20.6}}}, {"quantity": "the Fermi level's depth into the valence band, in eV", "methods_and_checks": ["Plane-wave PAW calculations in VASP 6.6.1 (our patched build) of ordered supercells with the undoped lattice, on r²SCAN's structures (with rVV10 in a layered host), with no spin–orbit coupling. Our own script unfolds their bands onto the host's. The rise of the absorption edge, or of the Fermi level over the valence edge, missed our check: for 10 donors in oxides and GaN, HSE06's was always above the measured one, by a median of 0.24 eV, or 82%, and the meta-GGAs' by 0.23 to 0.29 eV. It had the right order in 39 of the 41 pairs of one lab's samples that differ by over 0.05 eV. Between two shapes of cell, for 120 donors and acceptors in r²SCAN, the dopant's effect on the Fermi level differed by a median of 0.006 eV (2% of its depth), and for one in ten by over 0.04 eV (9%). Its effect on the mass differed by under 4% of the mass for nine in ten."], "members": [{"member": "B", "note": "It takes the site Si 1c, beside 4 Si. Another site or form lies close, and the other methods might prefer it.", "r²SCAN": 0.149, "TASK": 0.165, "LAK": 0.144}, {"member": "Al", "note": "It takes the site Si 2g, beside 2 Si and 2 Ge. Another site or form lies close, and the other methods might prefer it.", "r²SCAN": 0.153, "TASK": 0.17, "LAK": 0.15}, {"member": "Ga", "note": "It takes the site Si 2g, beside 2 Si and 2 Ge. Another site or form lies close, and the other methods might prefer it.", "r²SCAN": 0.155, "TASK": 0.171, "LAK": 0.151}, {"member": "In", "note": "It takes the site Si 2g, beside 2 Si and 2 Ge. Another site or form lies close, and the other methods might prefer it. In r²SCAN, TASK and LAK its effect on the Fermi level is uncertain.", "r²SCAN": 0.165, "TASK": 0.181, "LAK": 0.161}], "agreement": {"margin": 0.03, "all methods": {"on_each_member's_sign": {"agree": 4, "disagree": 0}, "on_each_pair's_order": {"agree": 0, "disagree": 0, "too_close_to_tell": 6}}, "TASK against r²SCAN": {"on_each_member's_sign": {"agree": 4, "disagree": 0}, "on_each_pair's_order": {"agree": 0, "disagree": 0, "too_close_to_tell": 6}, "mean_difference": 0.0163, "mean_absolute_difference_as_percent_of_the_mean_size": 10.5, "mean_absolute_difference_in_changes_between_members_as_percent_of_their_mean_size": null}, "LAK against r²SCAN": {"on_each_member's_sign": {"agree": 4, "disagree": 0}, "on_each_pair's_order": {"agree": 0, "disagree": 0, "too_close_to_tell": 6}, "mean_difference": -0.004, "mean_absolute_difference_as_percent_of_the_mean_size": 2.6, "mean_absolute_difference_in_changes_between_members_as_percent_of_their_mean_size": null}}}, {"quantity": "the holes' optical mass, in free electron masses", "methods_and_checks": ["Plane-wave PAW calculations in VASP 6.6.1 (our patched build) of ordered supercells with the undoped lattice, on r²SCAN's structures (with rVV10 in a layered host), with no spin–orbit coupling. Our own script unfolds their bands onto the host's. The masses missed our check against measured plasma energies: for 10 pairs of host and dopant, HSE06's median error was 32%, and the meta-GGAs' 19 to 34%. In HSE06, Mo in In₂O₃ got no mass, and counts as a miss. P in Ge was within 1%, Sn in In₂O₃ about 10% too light, C in GaAs 45% too heavy, and Nb in SrTiO₃ 65% too light. Two labs' masses for Al in ZnO themselves differ by a factor of 1.8. Between two shapes of cell, for 120 donors and acceptors in r²SCAN, the dopant's effect on the Fermi level differed by a median of 0.006 eV (2% of its depth), and for one in ten by over 0.04 eV (9%). Its effect on the mass differed by under 4% of the mass for nine in ten."], "members": [{"member": "B", "note": "It takes the site Si 1c, beside 4 Si. Another site or form lies close, and the other methods might prefer it.", "r²SCAN": 0.313, "TASK": 0.282, "LAK": 0.327}, {"member": "Al", "note": "It takes the site Si 2g, beside 2 Si and 2 Ge. Another site or form lies close, and the other methods might prefer it.", "r²SCAN": 0.318, "TASK": 0.287, "LAK": 0.334}, {"member": "Ga", "note": "It takes the site Si 2g, beside 2 Si and 2 Ge. Another site or form lies close, and the other methods might prefer it.", "r²SCAN": 0.317, "TASK": 0.286, "LAK": 0.333}, {"member": "In", "note": "It takes the site Si 2g, beside 2 Si and 2 Ge. Another site or form lies close, and the other methods might prefer it. In r²SCAN, TASK and LAK its effect on the Fermi level is uncertain.", "r²SCAN": 0.329, "TASK": 0.297, "LAK": 0.352}], "agreement": {"margin": 0.02, "all methods": {"on_each_member's_sign": {"agree": 4, "disagree": 0}, "on_each_pair's_order": {"agree": 0, "disagree": 0, "too_close_to_tell": 6}}, "TASK against r²SCAN": {"on_each_member's_sign": {"agree": 4, "disagree": 0}, "on_each_pair's_order": {"agree": 0, "disagree": 0, "too_close_to_tell": 6}, "mean_difference": -0.0313, "mean_absolute_difference_as_percent_of_the_mean_size": 9.8, "mean_absolute_difference_in_changes_between_members_as_percent_of_their_mean_size": null}, "LAK against r²SCAN": {"on_each_member's_sign": {"agree": 4, "disagree": 0}, "on_each_pair's_order": {"agree": 0, "disagree": 0, "too_close_to_tell": 6}, "mean_difference": 0.0173, "mean_absolute_difference_as_percent_of_the_mean_size": 5.4, "mean_absolute_difference_in_changes_between_members_as_percent_of_their_mean_size": null}}}, {"quantity": "the holes' optical mass over that of the undoped host's rigid bands with as many, less one, in %", "methods_and_checks": ["Plane-wave PAW calculations in VASP 6.6.1 (our patched build) of ordered supercells with the undoped lattice, on r²SCAN's structures (with rVV10 in a layered host), with no spin–orbit coupling. Our own script unfolds their bands onto the host's. Between two shapes of cell, for 120 donors and acceptors in r²SCAN, the dopant's effect on the Fermi level differed by a median of 0.006 eV (2% of its depth), and for one in ten by over 0.04 eV (9%). Its effect on the mass differed by under 4% of the mass for nine in ten."], "members": [{"member": "B", "note": "It takes the site Si 1c, beside 4 Si. Another site or form lies close, and the other methods might prefer it.", "r²SCAN": 1.0, "TASK": 1.0, "LAK": 1.0}, {"member": "Al", "note": "It takes the site Si 2g, beside 2 Si and 2 Ge. Another site or form lies close, and the other methods might prefer it.", "r²SCAN": 2.0, "TASK": 2.0, "LAK": 3.0}, {"member": "Ga", "note": "It takes the site Si 2g, beside 2 Si and 2 Ge. Another site or form lies close, and the other methods might prefer it.", "r²SCAN": 2.0, "TASK": 2.0, "LAK": 3.0}, {"member": "In", "note": "It takes the site Si 2g, beside 2 Si and 2 Ge. Another site or form lies close, and the other methods might prefer it. In r²SCAN, TASK and LAK its effect on the Fermi level is uncertain.", "r²SCAN": 6.0, "TASK": 6.0, "LAK": 8.0}], "agreement": {"margin": 8.0, "all methods": {"on_each_member's_sign": {"agree": 0, "disagree": 0, "too_close_to_tell": 4}, "on_each_pair's_order": {"agree": 0, "disagree": 0, "too_close_to_tell": 6}}, "TASK against r²SCAN": {"on_each_member's_sign": {"agree": 0, "disagree": 0, "too_close_to_tell": 4}, "on_each_pair's_order": {"agree": 0, "disagree": 0, "too_close_to_tell": 6}, "mean_difference": 0.0, "mean_absolute_difference_as_percent_of_the_mean_size": null, "mean_absolute_difference_in_changes_between_members_as_percent_of_their_mean_size": null}, "LAK against r²SCAN": {"on_each_member's_sign": {"agree": 0, "disagree": 0, "too_close_to_tell": 4}, "on_each_pair's_order": {"agree": 0, "disagree": 0, "too_close_to_tell": 6}, "mean_difference": 1.0, "mean_absolute_difference_as_percent_of_the_mean_size": null, "mean_absolute_difference_in_changes_between_members_as_percent_of_their_mean_size": null}}}, {"quantity": "the lattice's mean linear strain over the dopants' density, in Å³", "methods_and_checks": ["r²SCAN in VASP 6.6.1 (our patched build): the stress of an ordered supercell, relaxed at the undoped lattice, over the host's stiffness. Against measured lattices, for 17 dopants in Si, Ge, diamond, GaAs, GaSb and two oxides, the median error in the strain over the dopants' density was 0.25 Å³, or 9%, with every sign right, which passed our check. In those oxides, Nb's in SrTiO₃ was 1% too large, and Sn's in In₂O₃ 37% too small. It has no layered host."], "members": [{"member": "B", "note": "It takes the site Si 1c, beside 4 Si. Another site or form lies close, and the other methods might prefer it.", "r²SCAN": -6.17}, {"member": "C", "note": "It takes the site Si 1c, beside 4 Si. Another site or form lies close, and the other methods might prefer it.", "r²SCAN": -8.39}, {"member": "N", "note": "It takes the site Si 1c, beside 4 Si. It lowers its site's symmetry to the point group m. In r²SCAN, TASK and LAK it has a moment. In TASK and LAK other states lie between the host's edges, so the cell's own gap is narrower.", "r²SCAN": -5.98}, {"member": "Al", "note": "It takes the site Si 2g, beside 2 Si and 2 Ge. Another site or form lies close, and the other methods might prefer it.", "r²SCAN": 1.65}, {"member": "Ga", "note": "It takes the site Si 2g, beside 2 Si and 2 Ge. Another site or form lies close, and the other methods might prefer it.", "r²SCAN": 0.92}, {"member": "In", "note": "It takes the site Si 2g, beside 2 Si and 2 Ge. Another site or form lies close, and the other methods might prefer it. In r²SCAN, TASK and LAK its effect on the Fermi level is uncertain.", "r²SCAN": 3.92}, {"member": "Sn", "note": "It takes the site Si 2g, beside 2 Si and 2 Ge. Another site or form lies close, and the other methods might prefer it.", "r²SCAN": 4.02}]}, {"quantity": "the scattering potential for holes, in eV Å³", "methods_and_checks": ["Plane-wave PAW calculations in VASP 6.6.1 (our patched build) of ordered supercells with the undoped lattice, on r²SCAN's structures (with rVV10 in a layered host), with no spin–orbit coupling. Our own script unfolds their bands onto the host's. The array folds host states near the valence edge onto each other, and the dopant's self-consistent potential mixes them. The scattering potential is the root-mean-square matrix element between those that first become nearly level, about 0.08 eV from the edge and 0.40 Å⁻¹ apart, times the cell's volume. Where a second band is nearly level at the same wavevector, the mean includes the element with it too, which may be zero by symmetry. In the Born approximation the rate of scattering between them goes as its square. It isn't a mobility, and says nothing of scattering between other states. It's left out where the dopant mixes them strongly with further levels. It hasn't been checked against measurements."], "members": [{"member": "B", "note": "It takes the site Si 1c, beside 4 Si. Another site or form lies close, and the other methods might prefer it.", "r²SCAN": 86.0, "TASK": 99.0, "LAK": 98.0}, {"member": "Al", "note": "It takes the site Si 2g, beside 2 Si and 2 Ge. Another site or form lies close, and the other methods might prefer it.", "r²SCAN": 200.0, "TASK": 210.0, "LAK": 220.0}, {"member": "Ga", "note": "It takes the site Si 2g, beside 2 Si and 2 Ge. Another site or form lies close, and the other methods might prefer it.", "r²SCAN": 200.0, "TASK": 220.0, "LAK": 220.0}, {"member": "In", "note": "It takes the site Si 2g, beside 2 Si and 2 Ge. Another site or form lies close, and the other methods might prefer it. In r²SCAN, TASK and LAK its effect on the Fermi level is uncertain.", "r²SCAN": 290.0, "TASK": 320.0, "LAK": 330.0}], "agreement": {"margin": 10.0, "all methods": {"on_each_member's_sign": {"agree": 4, "disagree": 0}, "on_each_pair's_order": {"agree": 5, "disagree": 0, "too_close_to_tell": 1}}, "TASK against r²SCAN": {"on_each_member's_sign": {"agree": 4, "disagree": 0}, "on_each_pair's_order": {"agree": 5, "disagree": 0, "too_close_to_tell": 1}, "mean_difference": 18.2, "mean_absolute_difference_as_percent_of_the_mean_size": 9.4, "mean_absolute_difference_in_changes_between_members_as_percent_of_their_mean_size": 10.9}, "LAK against r²SCAN": {"on_each_member's_sign": {"agree": 4, "disagree": 0}, "on_each_pair's_order": {"agree": 5, "disagree": 0, "too_close_to_tell": 1}, "mean_difference": 23.0, "mean_absolute_difference_as_percent_of_the_mean_size": 11.9, "mean_absolute_difference_in_changes_between_members_as_percent_of_their_mean_size": 13.7}}}, {"quantity": "the scattering potential for electrons, in eV Å³", "methods_and_checks": ["Plane-wave PAW calculations in VASP 6.6.1 (our patched build) of ordered supercells with the undoped lattice, on r²SCAN's structures (with rVV10 in a layered host), with no spin–orbit coupling. Our own script unfolds their bands onto the host's. The array folds host states near the conduction edge onto each other, and the dopant's self-consistent potential mixes them. The scattering potential is the root-mean-square matrix element between those that first become nearly level, about 0.18 eV from the edge and 0.38 Å⁻¹ apart, times the cell's volume. Where a second band is nearly level at the same wavevector, the mean includes the element with it too, which may be zero by symmetry. In the Born approximation the rate of scattering between them goes as its square. It isn't a mobility, and says nothing of scattering between other states. It's left out where the dopant mixes them strongly with further levels. It hasn't been checked against measurements."], "members": [{"member": "C", "note": "It takes the site Si 1c, beside 4 Si. Another site or form lies close, and the other methods might prefer it.", "r²SCAN": 33.0, "TASK": 40.0, "LAK": 33.0}, {"member": "P", "note": "It takes the site Si 1c, beside 4 Si. Another site or form lies close, and the other methods might prefer it.", "r²SCAN": 14.0, "TASK": 6.0, "LAK": 6.0}, {"member": "As", "note": "It takes the site Si 2g, beside 2 Si and 2 Ge. Another site or form lies close, and the other methods might prefer it.", "r²SCAN": 45.0, "TASK": 56.0, "LAK": 54.0}, {"member": "Sn", "note": "It takes the site Si 2g, beside 2 Si and 2 Ge. Another site or form lies close, and the other methods might prefer it.", "r²SCAN": 15.0, "TASK": 22.0, "LAK": 14.0}, {"member": "Sb", "note": "It takes the site Si 2g, beside 2 Si and 2 Ge. Another site or form lies close, and the other methods might prefer it.", "r²SCAN": 5.0, "TASK": 13.0, "LAK": 7.0}, {"member": "Bi", "note": "It takes the site Si 2g, beside 2 Si and 2 Ge. Another site or form lies close, and the other methods might prefer it.", "r²SCAN": 80.0, "TASK": 130.0, "LAK": 110.0}], "agreement": {"margin": 10.0, "all methods": {"on_each_member's_sign": {"agree": 4, "disagree": 0, "too_close_to_tell": 2}, "on_each_pair's_order": {"agree": 12, "disagree": 0, "too_close_to_tell": 3}}, "TASK against r²SCAN": {"on_each_member's_sign": {"agree": 4, "disagree": 0, "too_close_to_tell": 2}, "on_each_pair's_order": {"agree": 12, "disagree": 0, "too_close_to_tell": 3}, "mean_difference": 12.5, "mean_absolute_difference_as_percent_of_the_mean_size": 47.4, "mean_absolute_difference_in_changes_between_members_as_percent_of_their_mean_size": 62.3}, "LAK against r²SCAN": {"on_each_member's_sign": {"agree": 4, "disagree": 0, "too_close_to_tell": 2}, "on_each_pair's_order": {"agree": 12, "disagree": 0, "too_close_to_tell": 3}, "mean_difference": 5.33, "mean_absolute_difference_as_percent_of_the_mean_size": 26.0, "mean_absolute_difference_in_changes_between_members_as_percent_of_their_mean_size": 45.7}}}, {"quantity": "the Fermi level's depth into the conduction band, in eV", "methods_and_checks": ["Plane-wave PAW calculations in VASP 6.6.1 (our patched build) of ordered supercells with the undoped lattice, on r²SCAN's structures (with rVV10 in a layered host), with no spin–orbit coupling. Our own script unfolds their bands onto the host's. The rise of the absorption edge, or of the Fermi level over the valence edge, missed our check: for 10 donors in oxides and GaN, HSE06's was always above the measured one, by a median of 0.24 eV, or 82%, and the meta-GGAs' by 0.23 to 0.29 eV. It had the right order in 39 of the 41 pairs of one lab's samples that differ by over 0.05 eV. Between two shapes of cell, for 120 donors and acceptors in r²SCAN, the dopant's effect on the Fermi level differed by a median of 0.006 eV (2% of its depth), and for one in ten by over 0.04 eV (9%). Its effect on the mass differed by under 4% of the mass for nine in ten."], "members": [{"member": "P", "note": "It takes the site Si 1c, beside 4 Si. Another site or form lies close, and the other methods might prefer it.", "r²SCAN": 0.253, "TASK": 0.299, "LAK": 0.225}, {"member": "As", "note": "It takes the site Si 2g, beside 2 Si and 2 Ge. Another site or form lies close, and the other methods might prefer it.", "r²SCAN": 0.251, "TASK": 0.297, "LAK": 0.223}, {"member": "Sb", "note": "It takes the site Si 2g, beside 2 Si and 2 Ge. Another site or form lies close, and the other methods might prefer it.", "r²SCAN": 0.254, "TASK": 0.3, "LAK": 0.227}, {"member": "Bi", "note": "It takes the site Si 2g, beside 2 Si and 2 Ge. Another site or form lies close, and the other methods might prefer it.", "r²SCAN": 0.248, "TASK": 0.292, "LAK": 0.217}], "agreement": {"margin": 0.03, "all methods": {"on_each_member's_sign": {"agree": 4, "disagree": 0}, "on_each_pair's_order": {"agree": 0, "disagree": 0, "too_close_to_tell": 6}}, "TASK against r²SCAN": {"on_each_member's_sign": {"agree": 4, "disagree": 0}, "on_each_pair's_order": {"agree": 0, "disagree": 0, "too_close_to_tell": 6}, "mean_difference": 0.0455, "mean_absolute_difference_as_percent_of_the_mean_size": 18.1, "mean_absolute_difference_in_changes_between_members_as_percent_of_their_mean_size": null}, "LAK against r²SCAN": {"on_each_member's_sign": {"agree": 4, "disagree": 0}, "on_each_pair's_order": {"agree": 0, "disagree": 0, "too_close_to_tell": 6}, "mean_difference": -0.0285, "mean_absolute_difference_as_percent_of_the_mean_size": 11.3, "mean_absolute_difference_in_changes_between_members_as_percent_of_their_mean_size": null}}}, {"quantity": "the electrons' optical mass, in free electron masses", "methods_and_checks": ["Plane-wave PAW calculations in VASP 6.6.1 (our patched build) of ordered supercells with the undoped lattice, on r²SCAN's structures (with rVV10 in a layered host), with no spin–orbit coupling. Our own script unfolds their bands onto the host's. The masses missed our check against measured plasma energies: for 10 pairs of host and dopant, HSE06's median error was 32%, and the meta-GGAs' 19 to 34%. In HSE06, Mo in In₂O₃ got no mass, and counts as a miss. P in Ge was within 1%, Sn in In₂O₃ about 10% too light, C in GaAs 45% too heavy, and Nb in SrTiO₃ 65% too light. Two labs' masses for Al in ZnO themselves differ by a factor of 1.8. Between two shapes of cell, for 120 donors and acceptors in r²SCAN, the dopant's effect on the Fermi level differed by a median of 0.006 eV (2% of its depth), and for one in ten by over 0.04 eV (9%). Its effect on the mass differed by under 4% of the mass for nine in ten."], "members": [{"member": "P", "note": "It takes the site Si 1c, beside 4 Si. Another site or form lies close, and the other methods might prefer it.", "r²SCAN": 0.433, "TASK": 0.445, "LAK": 0.448}, {"member": "As", "note": "It takes the site Si 2g, beside 2 Si and 2 Ge. Another site or form lies close, and the other methods might prefer it.", "r²SCAN": 0.436, "TASK": 0.448, "LAK": 0.451}, {"member": "Sb", "note": "It takes the site Si 2g, beside 2 Si and 2 Ge. Another site or form lies close, and the other methods might prefer it.", "r²SCAN": 0.431, "TASK": 0.443, "LAK": 0.445}, {"member": "Bi", "note": "It takes the site Si 2g, beside 2 Si and 2 Ge. Another site or form lies close, and the other methods might prefer it.", "r²SCAN": 0.438, "TASK": 0.456, "LAK": 0.461}], "agreement": {"margin": 0.04, "all methods": {"on_each_member's_sign": {"agree": 4, "disagree": 0}, "on_each_pair's_order": {"agree": 0, "disagree": 0, "too_close_to_tell": 6}}, "TASK against r²SCAN": {"on_each_member's_sign": {"agree": 4, "disagree": 0}, "on_each_pair's_order": {"agree": 0, "disagree": 0, "too_close_to_tell": 6}, "mean_difference": 0.0135, "mean_absolute_difference_as_percent_of_the_mean_size": 3.1, "mean_absolute_difference_in_changes_between_members_as_percent_of_their_mean_size": null}, "LAK against r²SCAN": {"on_each_member's_sign": {"agree": 4, "disagree": 0}, "on_each_pair's_order": {"agree": 0, "disagree": 0, "too_close_to_tell": 6}, "mean_difference": 0.0168, "mean_absolute_difference_as_percent_of_the_mean_size": 3.9, "mean_absolute_difference_in_changes_between_members_as_percent_of_their_mean_size": null}}}, {"quantity": "the electrons' optical mass over that of the undoped host's rigid bands with as many, less one, in %", "methods_and_checks": ["Plane-wave PAW calculations in VASP 6.6.1 (our patched build) of ordered supercells with the undoped lattice, on r²SCAN's structures (with rVV10 in a layered host), with no spin–orbit coupling. Our own script unfolds their bands onto the host's. Between two shapes of cell, for 120 donors and acceptors in r²SCAN, the dopant's effect on the Fermi level differed by a median of 0.006 eV (2% of its depth), and for one in ten by over 0.04 eV (9%). Its effect on the mass differed by under 4% of the mass for nine in ten."], "members": [{"member": "P", "note": "It takes the site Si 1c, beside 4 Si. Another site or form lies close, and the other methods might prefer it.", "r²SCAN": 0.0, "TASK": 0.0, "LAK": 0.0}, {"member": "As", "note": "It takes the site Si 2g, beside 2 Si and 2 Ge. Another site or form lies close, and the other methods might prefer it.", "r²SCAN": 0.0, "TASK": 0.0, "LAK": 1.0}, {"member": "Sb", "note": "It takes the site Si 2g, beside 2 Si and 2 Ge. Another site or form lies close, and the other methods might prefer it.", "r²SCAN": -1.0, "TASK": -1.0, "LAK": -1.0}, {"member": "Bi", "note": "It takes the site Si 2g, beside 2 Si and 2 Ge. Another site or form lies close, and the other methods might prefer it.", "r²SCAN": 1.0, "TASK": 2.0, "LAK": 3.0}], "agreement": {"margin": 8.0, "all methods": {"on_each_member's_sign": {"agree": 0, "disagree": 0, "too_close_to_tell": 4}, "on_each_pair's_order": {"agree": 0, "disagree": 0, "too_close_to_tell": 6}}, "TASK against r²SCAN": {"on_each_member's_sign": {"agree": 0, "disagree": 0, "too_close_to_tell": 4}, "on_each_pair's_order": {"agree": 0, "disagree": 0, "too_close_to_tell": 6}, "mean_difference": 0.25, "mean_absolute_difference_as_percent_of_the_mean_size": null, "mean_absolute_difference_in_changes_between_members_as_percent_of_their_mean_size": null}, "LAK against r²SCAN": {"on_each_member's_sign": {"agree": 0, "disagree": 0, "too_close_to_tell": 4}, "on_each_pair's_order": {"agree": 0, "disagree": 0, "too_close_to_tell": 6}, "mean_difference": 0.75, "mean_absolute_difference_as_percent_of_the_mean_size": null, "mean_absolute_difference_in_changes_between_members_as_percent_of_their_mean_size": null}}}]}